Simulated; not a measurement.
{"material": "amorphous Si₀.₆Al₀.₄O₁.₈ on GaN", "family": "amorphous insulators on GaN and silicon carbide", "design": {"channel": "GaN", "host": "Si", "guest": "Al", "share": 0.4, "nitrogen": 0}, "what": "one periodic stack of amorphous Si₀.₆Al₀.₄O₁.₈ and GaN(0001), with two interfaces", "formula": "Al18Ga120H18N120O90Si27", "method": "Quenched from the melt with the learned potential PET-MAD, and partly relaxed in r²SCAN with the channel's inner planes held. The barriers use this stack's line-up, HSE06 edges for the channel, and dielectric-dependent PBE0 edges for the vibrating glass. The channel is two mirrored halves, whose backs are capped with hydrogen and face each other across a gap.", "check_against_measurements": {"summary": "Barriers for holes were compared with 18 photoemission values from three groups, mostly of simple oxides on GaN. A change of insulator within one group's values was 0.63 eV off, against 1.03 eV for predicting no change, but among the metal oxides alone it was hardly better than predicting no change. Barriers for electrons failed the same check (1.6 eV off, no better than no change), and oxynitrides, the interface's own dipole and the other properties are unchecked.", "properties": {"barrier for holes": {"bar": "missed, with an error in a change of 0.63 eV, where 0.5 was allowed and predicting no change gives 1.03", "least_change_taken_as_resolved": "0.65 eV"}}, "failed": {"barrier for electrons": "an error in a change of 1.63 eV, against a bar of 0.50 and 1.60 for predicting no change"}}, "caveats": ["The hybrid's gaps of these glasses can miss those of real films by about 2 eV either way. Silica's is 9.9 eV against a measured 8.9 (Afanas'ev and Stesmans, 2000), and MgO's barriers on GaN are 2.3 eV for holes and 0.1 for electrons, against a measured 1.2 and 2.8 (Supardan and colleagues, 2019)."], "caution": "Some of these results are doubtful; see the notes after them.", "against_photoemission": "This very pair wasn't compared. In the check's SiO₂ on GaN, the barrier for holes is within 0.1 eV of the median of 2 series of measurements (whose values span 1.2 eV). This design may miss by another amount.", "quench_ps": 13.8, "barriers_ev": {"electrons": 4.424, "holes": 1.13}, "r2scan_gap_at_one_k_point_ev": 1.257, "largest_force_left_ev_angstrom": 0.123, "structure_from_learned_potential": {"lattice_angstrom": [[9.567, 5.524, 0.0], [-9.567, 5.524, 0.0], [0.0, 0.0, 47.816]], "sites_fractional": [["Ga", 0.0016, 0.5035, 0.5886], ["Ga", 0.169, 0.8414, 0.5882], ["Ga", 0.998, 0.0, 0.5848], ["Ga", 0.175, 0.3447, 0.5898], ["Ga", 0.3356, 0.6678, 0.586], ["Ga", 0.3383, 0.1686, 0.5885], ["Ga", 0.5003, 0.4998, 0.5844], ["Ga", 0.6647, 0.8354, 0.5854], ["Ga", 0.5028, 0.0039, 0.5838], ["Ga", 0.6643, 0.328, 0.5839], ["Ga", 0.8343, 0.6665, 0.5822], ["Ga", 0.8362, 0.1694, 0.5869], ["N", 0.169, 0.6728, 0.5751], ["N", 0.3336, 0.0016, 0.5727], ["N", 0.1684, 0.17, 0.5763], ["N", 0.3348, 0.5039, 0.5716], ["N", 0.4999, 0.8344, 0.5726], ["N", 0.4999, 0.334, 0.5721], ["N", 0.6708, 0.6717, 0.5732], ["N", 0.8329, 0.9998, 0.5724], ["N", 0.6722, 0.1632, 0.5707], ["N", 0.8333, 0.4998, 0.5735], ["N", 1.0, 0.8334, 0.5727], ["N", 0.0045, 0.3384, 0.5751], ["Ga", 0.1671, 0.6678, 0.5333], ["Ga", 0.3329, 0.0004, 0.5324], ["Ga", 0.1683, 0.1687, 0.5336], ["Ga", 0.3326, 0.5001, 0.5319], ["Ga", 0.4995, 0.8332, 0.5319], ["Ga", 0.4993, 0.3327, 0.532], ["Ga", 0.6665, 0.6674, 0.5317], ["Ga", 0.833, 0.0004, 0.532], ["Ga", 0.6678, 0.1656, 0.5311], ["Ga", 0.8337, 0.499, 0.532], ["Ga", 0.0011, 0.834, 0.5317], ["Ga", 0.0012, 0.3341, 0.5336], ["N", 0.0, 0.5, 0.5191], ["N", 0.1667, 0.8333, 0.5191], ["N", 0.0, 0.0, 0.5191], ["N", 0.1667, 0.3333, 0.5191], ["N", 0.3333, 0.6667, 0.5191], ["N", 0.3333, 0.1667, 0.5191], ["N", 0.5, 0.5, 0.5191], ["N", 0.6667, 0.8333, 0.5191], ["N", 0.5, 0.0, 0.5191], ["N", 0.6667, 0.3333, 0.5191], ["N", 0.8333, 0.6667, 0.5191], ["N", 0.8333, 0.1667, 0.5191], ["Ga", 0.0, 0.5, 0.4781], ["Ga", 0.1667, 0.8333, 0.4781], ["Ga", 0.0, 0.0, 0.4781], ["Ga", 0.1667, 0.3333, 0.4781], ["Ga", 0.3333, 0.6667, 0.4781], ["Ga", 0.3333, 0.1667, 0.4781], ["Ga", 0.5, 0.5, 0.4781], ["Ga", 0.6667, 0.8333, 0.4781], ["Ga", 0.5, 0.0, 0.4781], ["Ga", 0.6667, 0.3333, 0.4781], ["Ga", 0.8333, 0.6667, 0.4781], ["Ga", 0.8333, 0.1667, 0.4781], ["N", 0.1667, 0.6667, 0.4648], ["N", 0.3333, 1.0, 0.4648], ["N", 0.1667, 0.1667, 0.4648], ["N", 0.3333, 0.5, 0.4648], ["N", 0.5, 0.8333, 0.4648], ["N", 0.5, 0.3333, 0.4648], ["N", 0.6667, 0.6667, 0.4648], ["N", 0.8333, 1.0, 0.4648], ["N", 0.6667, 0.1667, 0.4648], ["N", 0.8333, 0.5, 0.4648], ["N", 0.0, 0.8333, 0.4648], ["N", 1.0, 0.3333, 0.4648], ["Ga", 0.1667, 0.6667, 0.4238], ["Ga", 0.3333, 1.0, 0.4238], ["Ga", 0.1667, 0.1667, 0.4238], ["Ga", 0.3333, 0.5, 0.4238], ["Ga", 0.5, 0.8333, 0.4238], ["Ga", 0.5, 0.3333, 0.4238], ["Ga", 0.6667, 0.6667, 0.4238], ["Ga", 0.8333, 1.0, 0.4238], ["Ga", 0.6667, 0.1667, 0.4238], ["Ga", 0.8333, 0.5, 0.4238], ["Ga", 0.0, 0.8333, 0.4238], ["Ga", 1.0, 0.3333, 0.4238], ["N", 0.0, 0.5, 0.4104], ["N", 0.1667, 0.8333, 0.4104], ["N", 0.0, 0.0, 0.4104], ["N", 0.1667, 0.3333, 0.4104], ["N", 0.3333, 0.6667, 0.4104], ["N", 0.3333, 0.1667, 0.4104], ["N", 0.5, 0.5, 0.4104], ["N", 0.6667, 0.8333, 0.4104], ["N", 0.5, 0.0, 0.4104], ["N", 0.6667, 0.3333, 0.4104], ["N", 0.8333, 0.6667, 0.4104], ["N", 0.8333, 0.1667, 0.4104], ["Ga", 0.0, 0.5, 0.3695], ["Ga", 0.1667, 0.8333, 0.3695], ["Ga", 0.0, 0.0, 0.3695], ["Ga", 0.1667, 0.3333, 0.3695], ["Ga", 0.3333, 0.6667, 0.3695], ["Ga", 0.3333, 0.1667, 0.3695], ["Ga", 0.5, 0.5, 0.3695], ["Ga", 0.6667, 0.8333, 0.3695], ["Ga", 0.5, 0.0, 0.3695], ["Ga", 0.6667, 0.3333, 0.3695], ["Ga", 0.8333, 0.6667, 0.3695], ["Ga", 0.8333, 0.1667, 0.3695], ["N", 0.1667, 0.6667, 0.3561], ["N", 0.3333, 1.0, 0.3561], ["N", 0.1667, 0.1667, 0.3561], ["N", 0.3333, 0.5, 0.3561], ["N", 0.5, 0.8333, 0.3561], ["N", 0.5, 0.3333, 0.3561], ["N", 0.6667, 0.6667, 0.3561], ["N", 0.8333, 1.0, 0.3561], ["N", 0.6667, 0.1667, 0.3561], ["N", 0.8333, 0.5, 0.3561], ["N", 0.0, 0.8333, 0.3561], ["N", 1.0, 0.3333, 0.3561], ["H", 0.3333, 1.0, 0.3348], ["H", 0.1667, 0.1667, 0.3348], ["H", 0.3333, 0.5, 0.3348], ["H", 0.5, 0.8333, 0.3348], ["H", 0.6667, 0.6667, 0.3348], ["H", 0.6667, 0.1667, 0.3348], ["H", 0.8333, 0.5, 0.3348], ["H", 0.0, 0.8333, 0.3348], ["H", 1.0, 0.3333, 0.3348], ["Ga", 0.9923, 0.4955, 0.0], ["Ga", 0.1726, 0.8289, 0.9975], ["Ga", 0.0113, 0.998, 0.0012], ["Ga", 0.1595, 0.3294, 0.0044], ["Ga", 0.3295, 0.6606, 0.0018], ["Ga", 0.3171, 0.1531, 0.0032], ["Ga", 0.5001, 0.4926, 0.0013], ["Ga", 0.6708, 0.8369, 0.9986], ["Ga", 0.5124, 0.0046, 0.001], ["Ga", 0.6625, 0.333, 0.0006], ["Ga", 0.8313, 0.6648, 0.9996], ["Ga", 0.8197, 0.1609, 0.9945], ["N", 0.1623, 0.6594, 0.0136], ["N", 0.3376, 0.9971, 0.0123], ["N", 0.1641, 0.167, 0.0167], ["N", 0.3349, 0.4965, 0.014], ["N", 0.4993, 0.8281, 0.0129], ["N", 0.4898, 0.3231, 0.0135], ["N", 0.6628, 0.6651, 0.0126], ["N", 0.8403, 0.0026, 0.0108], ["N", 0.6711, 0.1763, 0.0152], ["N", 0.8277, 0.5, 0.0137], ["N", 0.0029, 0.8259, 0.013], ["N", 0.9912, 0.3285, 0.0132], ["Ga", 0.1653, 0.6655, 0.0542], ["Ga", 0.334, 0.9987, 0.0542], ["Ga", 0.1663, 0.1666, 0.0564], ["Ga", 0.3341, 0.5, 0.0549], ["Ga", 0.5004, 0.8325, 0.0542], ["Ga", 0.4994, 0.3321, 0.0547], ["Ga", 0.6667, 0.6672, 0.054], ["Ga", 0.8348, 0.0021, 0.053], ["Ga", 0.6687, 0.1688, 0.0547], ["Ga", 0.8328, 0.5002, 0.0542], ["Ga", 0.0006, 0.8316, 0.0539], ["Ga", 0.9968, 0.3323, 0.0539], ["N", 0.0, 0.5, 0.0677], ["N", 0.1667, 0.8333, 0.0677], ["N", 0.0, 0.0, 0.0677], ["N", 0.1667, 0.3333, 0.0677], ["N", 0.3333, 0.6667, 0.0677], ["N", 0.3333, 0.1667, 0.0677], ["N", 0.5, 0.5, 0.0677], ["N", 0.6667, 0.8333, 0.0677], ["N", 0.5, 0.0, 0.0677], ["N", 0.6667, 0.3333, 0.0677], ["N", 0.8333, 0.6667, 0.0677], ["N", 0.8333, 0.1667, 0.0677], ["Ga", 0.0, 0.5, 0.1086], ["Ga", 0.1667, 0.8333, 0.1086], ["Ga", 0.0, 0.0, 0.1086], ["Ga", 0.1667, 0.3333, 0.1086], ["Ga", 0.3333, 0.6667, 0.1086], ["Ga", 0.3333, 0.1667, 0.1086], ["Ga", 0.5, 0.5, 0.1086], ["Ga", 0.6667, 0.8333, 0.1086], ["Ga", 0.5, 0.0, 0.1086], ["Ga", 0.6667, 0.3333, 0.1086], ["Ga", 0.8333, 0.6667, 0.1086], ["Ga", 0.8333, 0.1667, 0.1086], ["N", 0.1667, 0.6667, 0.122], ["N", 0.3333, 1.0, 0.122], ["N", 0.1667, 0.1667, 0.122], ["N", 0.3333, 0.5, 0.122], ["N", 0.5, 0.8333, 0.122], ["N", 0.5, 0.3333, 0.122], ["N", 0.6667, 0.6667, 0.122], ["N", 0.8333, 1.0, 0.122], ["N", 0.6667, 0.1667, 0.122], ["N", 0.8333, 0.5, 0.122], ["N", 0.0, 0.8333, 0.122], ["N", 1.0, 0.3333, 0.122], ["Ga", 0.1667, 0.6667, 0.1629], ["Ga", 0.3333, 1.0, 0.1629], ["Ga", 0.1667, 0.1667, 0.1629], ["Ga", 0.3333, 0.5, 0.1629], ["Ga", 0.5, 0.8333, 0.1629], ["Ga", 0.5, 0.3333, 0.1629], ["Ga", 0.6667, 0.6667, 0.1629], ["Ga", 0.8333, 1.0, 0.1629], ["Ga", 0.6667, 0.1667, 0.1629], ["Ga", 0.8333, 0.5, 0.1629], ["Ga", 0.0, 0.8333, 0.1629], ["Ga", 1.0, 0.3333, 0.1629], ["N", 0.0, 0.5, 0.1763], ["N", 0.1667, 0.8333, 0.1763], ["N", 0.0, 0.0, 0.1763], ["N", 0.1667, 0.3333, 0.1763], ["N", 0.3333, 0.6667, 0.1763], ["N", 0.3333, 0.1667, 0.1763], ["N", 0.5, 0.5, 0.1763], ["N", 0.6667, 0.8333, 0.1763], ["N", 0.5, 0.0, 0.1763], ["N", 0.6667, 0.3333, 0.1763], ["N", 0.8333, 0.6667, 0.1763], ["N", 0.8333, 0.1667, 0.1763], ["Ga", 0.0, 0.5, 0.2173], ["Ga", 0.1667, 0.8333, 0.2173], ["Ga", 0.0, 0.0, 0.2173], ["Ga", 0.1667, 0.3333, 0.2173], ["Ga", 0.3333, 0.6667, 0.2173], ["Ga", 0.3333, 0.1667, 0.2173], ["Ga", 0.5, 0.5, 0.2173], ["Ga", 0.6667, 0.8333, 0.2173], ["Ga", 0.5, 0.0, 0.2173], ["Ga", 0.6667, 0.3333, 0.2173], ["Ga", 0.8333, 0.6667, 0.2173], ["Ga", 0.8333, 0.1667, 0.2173], ["N", 0.1667, 0.6667, 0.2306], ["N", 0.3333, 1.0, 0.2306], ["N", 0.1667, 0.1667, 0.2306], ["N", 0.3333, 0.5, 0.2306], ["N", 0.5, 0.8333, 0.2306], ["N", 0.5, 0.3333, 0.2306], ["N", 0.6667, 0.6667, 0.2306], ["N", 0.8333, 1.0, 0.2306], ["N", 0.6667, 0.1667, 0.2306], ["N", 0.8333, 0.5, 0.2306], ["N", 0.0, 0.8333, 0.2306], ["N", 1.0, 0.3333, 0.2306], ["H", 0.3333, 1.0, 0.252], ["H", 0.1667, 0.1667, 0.252], ["H", 0.3333, 0.5, 0.252], ["H", 0.5, 0.8333, 0.252], ["H", 0.6667, 0.6667, 0.252], ["H", 0.6667, 0.1667, 0.252], ["H", 0.8333, 0.5, 0.252], ["H", 0.0, 0.8333, 0.252], ["H", 1.0, 0.3333, 0.252], ["O", 0.1936, 0.6578, 0.9171], ["O", 0.5544, 0.1833, 0.6673], ["O", 0.9583, 0.4946, 0.9622], ["O", 0.6365, 0.035, 0.9723], ["Si", 0.4636, 0.75, 0.7553], ["Al", 0.0782, 0.2723, 0.9367], ["Al", 0.33, 0.4095, 0.8843], ["Si", 0.016, 0.8671, 0.6419], ["O", 0.2012, 0.023, 0.8292], ["O", 0.2705, 0.3168, 0.6953], ["O", 0.0938, 0.4512, 0.7837], ["Si", 0.0509, 0.9911, 0.8379], ["Si", 0.8204, 0.9928, 0.637], ["O", 0.8378, 0.3626, 0.7641], ["O", 0.6605, 0.7021, 0.9167], ["O", 0.0013, 0.5306, 0.6256], ["Si", 0.3862, 0.8074, 0.7029], ["Al", 0.1833, 0.8203, 0.7481], ["O", 0.0603, 0.0459, 0.869], ["O", 0.7082, 0.3436, 0.8628], ["O", 0.1853, 0.3291, 0.9664], ["O", 0.8556, 0.8591, 0.7157], ["O", 0.3032, 0.8655, 0.7217], ["O", 0.8077, 0.6782, 0.962], ["O", 0.4523, 0.8361, 0.9327], ["Si", 0.4392, 0.9608, 0.8598], ["O", 0.6617, 0.8759, 0.6255], ["O", 0.211, 0.0042, 0.9116], ["O", 0.3607, 0.1509, 0.7817], ["O", 0.3956, 0.9511, 0.8259], ["Al", 0.0985, 0.998, 0.9361], ["O", 0.4327, 0.7057, 0.8218], ["O", 0.7504, 0.6413, 0.7506], ["O", 0.5649, 0.2918, 0.7476], ["O", 0.1842, 0.6526, 0.8277], ["O", 0.5677, 0.6988, 0.7706], ["O", 0.266, 0.6538, 0.6922], ["O", 0.3791, 0.1645, 0.625], ["O", 0.5075, 0.5288, 0.6211], ["Si", 0.5501, 0.3651, 0.9405], ["O", 0.4886, 0.9943, 0.6238], ["O", 0.7193, 0.9212, 0.8078], ["Al", 0.7289, 0.3365, 0.7384], ["O", 0.5072, 0.4433, 0.7774], ["O", 0.1497, 0.8965, 0.6238], ["O", 0.8868, 0.1476, 0.7789], ["O", 0.3275, 0.2536, 0.8813], ["Si", 0.3794, 0.5313, 0.637], ["O", 0.8515, 0.2175, 0.8761], ["O", 0.986, 0.4911, 0.8722], ["O", 0.6236, 0.4614, 0.9138], ["O", 0.8991, 0.2335, 0.9571], ["Si", 0.8681, 0.009, 0.7929], ["O", 0.4155, 0.0711, 0.8779], ["O", 0.4959, 0.5449, 0.8769], ["O", 0.802, 0.3624, 0.9153], ["Al", 0.3371, 0.7915, 0.8045], ["O", 0.0833, 0.5579, 0.7316], ["O", 0.5035, 0.8056, 0.7238], ["O", 0.9473, 0.8217, 0.8374], ["O", 0.139, 0.3501, 0.738], ["O", 0.7688, 0.6395, 0.8728], ["Si", 0.88, 0.8027, 0.7458], ["O", 0.0399, 0.1157, 0.9229], ["O", 0.2675, 0.4075, 0.9184], ["O", 0.423, 0.5613, 0.6687], ["Si", 0.1265, 0.2962, 0.7059], ["Al", 0.2992, 0.0113, 0.8038], ["Al", 0.7366, 0.3724, 0.8269], ["O", 0.7664, 0.444, 0.6555], ["Al", 0.9434, 0.993, 0.895], ["O", 0.0138, 0.13, 0.7043], ["O", 0.8639, 0.1413, 0.6239], ["O", 0.3189, 0.6186, 0.9623], ["Al", 0.4944, 0.8517, 0.6413], ["Si", 0.9226, 0.5619, 0.6503], ["O", 0.498, 0.544, 0.7265], ["Si", 0.153, 0.4872, 0.753], ["Si", 0.8076, 0.6754, 0.8397], ["O", 0.3819, 0.6838, 0.6251], ["O", 0.4791, 0.4523, 0.96], ["O", 0.4633, 0.856, 0.7774], ["O", 0.6017, 0.3027, 0.8047], ["O", 0.2409, 0.8131, 0.9635], ["O", 0.7117, 0.8567, 0.9581], ["O", 0.0323, 0.9329, 0.6726], ["Si", 0.8286, 0.3495, 0.8818], ["Al", 0.4402, 0.457, 0.6946], ["O", 0.0318, 0.3833, 0.9196], ["O", 0.9238, 0.8672, 0.9237], ["Si", 0.2959, 0.7386, 0.9422], ["Al", 0.3197, 0.6556, 0.8504], ["Si", 0.1026, 0.5465, 0.6973], ["O", 0.9066, 0.6994, 0.6398], ["O", 0.9918, 0.0591, 0.8159], ["Al", 0.922, 0.3127, 0.7869], ["O", 0.4307, 0.2178, 0.9279], ["Al", 0.5999, 0.7482, 0.8089], ["Al", 0.0068, 0.5361, 0.8338], ["O", 0.4704, 0.8834, 0.6749], ["O", 0.8924, 0.3636, 0.8207], ["Si", 0.5806, 0.5678, 0.7547], ["O", 0.7517, 0.3373, 0.7036], ["O", 0.5601, 0.4084, 0.6864], ["O", 0.8848, 0.9059, 0.77], ["O", 0.0233, 0.8009, 0.743], ["Si", 0.903, 0.3685, 0.9405], ["O", 0.2382, 0.4981, 0.8701], ["O", 0.229, 0.4065, 0.6257], ["O", 0.6961, 0.0565, 0.9144], ["Si", 0.7762, 0.7696, 0.9409], ["Si", 0.5061, 0.2931, 0.7783], ["Si", 0.6551, 0.3442, 0.6793], ["O", 0.7883, 0.9489, 0.8793], ["Al", 0.1292, 0.5183, 0.8952], ["Si", 0.5127, 0.1545, 0.6351], ["O", 0.858, 0.5645, 0.8284], ["Si", 0.636, 0.5844, 0.8933], ["O", 0.1345, 0.0201, 0.9714], ["O", 0.6448, 0.3417, 0.9626], ["O", 0.2286, 0.8477, 0.7838], ["Si", 0.9342, 0.9751, 0.6922], ["Si", 0.3448, 0.1373, 0.8981], ["O", 0.0689, 0.3896, 0.6894], ["O", 0.6057, 0.0187, 0.86], ["Al", 0.6213, 0.9462, 0.9415], ["O", 0.3108, 0.6136, 0.756], ["O", 0.0138, 0.5988, 0.6789], ["O", 0.6501, 0.2627, 0.6183], ["O", 0.3605, 0.8012, 0.8705], ["O", 0.8193, 0.9716, 0.6698], ["O", 0.6764, 0.6563, 0.8224], ["Al", 0.334, 0.4725, 0.9508], ["O", 0.9348, 0.9435, 0.6237], ["Si", 0.7293, 0.0544, 0.8819]]}, "structure_after_r2scan": {"lattice_angstrom": [[9.567, 5.524, 0.0], [-9.567, 5.524, 0.0], [0.0, 0.0, 47.816]], "sites_fractional": [["Ga", 0.0009, 0.5038, 0.5899], ["Ga", 0.1686, 0.8409, 0.5885], ["Ga", 0.9977, 0.9988, 0.5853], ["Ga", 0.1749, 0.3442, 0.5902], ["Ga", 0.3358, 0.6672, 0.5865], ["Ga", 0.3383, 0.1679, 0.5887], ["Ga", 0.5002, 0.4994, 0.5844], ["Ga", 0.6653, 0.836, 0.5859], ["Ga", 0.5024, 0.0029, 0.5845], ["Ga", 0.6641, 0.3275, 0.5845], ["Ga", 0.8337, 0.6664, 0.582], ["Ga", 0.8367, 0.1689, 0.5873], ["N", 0.1687, 0.6719, 0.5755], ["N", 0.3337, 0.0008, 0.5728], ["N", 0.1681, 0.1693, 0.5764], ["N", 0.3346, 0.5037, 0.5717], ["N", 0.5003, 0.8342, 0.5728], ["N", 0.5001, 0.3335, 0.5722], ["N", 0.6702, 0.6721, 0.5731], ["N", 0.8333, 0.9994, 0.5725], ["N", 0.672, 0.1626, 0.5711], ["N", 0.833, 0.4992, 0.5737], ["N", 0.0001, 0.8332, 0.5727], ["N", 0.0045, 0.339, 0.5755], ["Ga", 0.167, 0.6676, 0.5337], ["Ga", 0.3331, 0.0003, 0.5326], ["Ga", 0.1682, 0.1687, 0.5338], ["Ga", 0.3324, 0.5001, 0.532], ["Ga", 0.4996, 0.8333, 0.5322], ["Ga", 0.4993, 0.3326, 0.5321], ["Ga", 0.6663, 0.6676, 0.5318], ["Ga", 0.833, 0.0004, 0.5322], ["Ga", 0.6677, 0.1654, 0.5315], ["Ga", 0.8337, 0.4987, 0.5322], ["Ga", 0.0013, 0.8342, 0.5318], ["Ga", 0.0012, 0.3344, 0.5339], ["N", 0.0, 0.5, 0.5191], ["N", 0.1667, 0.8333, 0.5191], ["N", 0.0, 0.0, 0.5191], ["N", 0.1667, 0.3333, 0.5191], ["N", 0.3333, 0.6667, 0.5191], ["N", 0.3333, 0.1667, 0.5191], ["N", 0.5, 0.5, 0.5191], ["N", 0.6667, 0.8333, 0.5191], ["N", 0.5, 0.0, 0.5191], ["N", 0.6667, 0.3333, 0.5191], ["N", 0.8333, 0.6667, 0.5191], ["N", 0.8333, 0.1667, 0.5191], ["Ga", 0.0, 0.5, 0.4781], ["Ga", 0.1667, 0.8333, 0.4781], ["Ga", 0.0, 0.0, 0.4781], ["Ga", 0.1667, 0.3333, 0.4781], ["Ga", 0.3333, 0.6667, 0.4781], ["Ga", 0.3333, 0.1667, 0.4781], ["Ga", 0.5, 0.5, 0.4781], ["Ga", 0.6667, 0.8333, 0.4781], ["Ga", 0.5, 0.0, 0.4781], ["Ga", 0.6667, 0.3333, 0.4781], ["Ga", 0.8333, 0.6667, 0.4781], ["Ga", 0.8333, 0.1667, 0.4781], ["N", 0.1667, 0.6667, 0.4648], ["N", 0.3333, 1.0, 0.4648], ["N", 0.1667, 0.1667, 0.4648], ["N", 0.3333, 0.5, 0.4648], ["N", 0.5, 0.8333, 0.4648], ["N", 0.5, 0.3333, 0.4648], ["N", 0.6667, 0.6667, 0.4648], ["N", 0.8333, 1.0, 0.4648], ["N", 0.6667, 0.1667, 0.4648], ["N", 0.8333, 0.5, 0.4648], ["N", 0.0, 0.8333, 0.4648], ["N", 1.0, 0.3333, 0.4648], ["Ga", 0.1667, 0.6667, 0.4238], ["Ga", 0.3333, 1.0, 0.4238], ["Ga", 0.1667, 0.1667, 0.4238], ["Ga", 0.3333, 0.5, 0.4238], ["Ga", 0.5, 0.8333, 0.4238], ["Ga", 0.5, 0.3333, 0.4238], ["Ga", 0.6667, 0.6667, 0.4238], ["Ga", 0.8333, 1.0, 0.4238], ["Ga", 0.6667, 0.1667, 0.4238], ["Ga", 0.8333, 0.5, 0.4238], ["Ga", 0.0, 0.8333, 0.4238], ["Ga", 1.0, 0.3333, 0.4238], ["N", 0.0, 0.5, 0.4104], ["N", 0.1667, 0.8333, 0.4104], ["N", 0.0, 0.0, 0.4104], ["N", 0.1667, 0.3333, 0.4104], ["N", 0.3333, 0.6667, 0.4104], ["N", 0.3333, 0.1667, 0.4104], ["N", 0.5, 0.5, 0.4104], ["N", 0.6667, 0.8333, 0.4104], ["N", 0.5, 0.0, 0.4104], ["N", 0.6667, 0.3333, 0.4104], ["N", 0.8333, 0.6667, 0.4104], ["N", 0.8333, 0.1667, 0.4104], ["Ga", 0.0, 0.5, 0.3695], ["Ga", 0.1667, 0.8333, 0.3695], ["Ga", 0.0, 0.0, 0.3695], ["Ga", 0.1667, 0.3333, 0.3695], ["Ga", 0.3333, 0.6667, 0.3695], ["Ga", 0.3333, 0.1667, 0.3695], ["Ga", 0.5, 0.5, 0.3695], ["Ga", 0.6667, 0.8333, 0.3695], ["Ga", 0.5, 0.0, 0.3695], ["Ga", 0.6667, 0.3333, 0.3695], ["Ga", 0.8333, 0.6667, 0.3695], ["Ga", 0.8333, 0.1667, 0.3695], ["N", 0.1667, 0.6667, 0.3561], ["N", 0.3333, 1.0, 0.3561], ["N", 0.1667, 0.1667, 0.3561], ["N", 0.3333, 0.5, 0.3561], ["N", 0.5, 0.8333, 0.3561], ["N", 0.5, 0.3333, 0.3561], ["N", 0.6667, 0.6667, 0.3561], ["N", 0.8333, 1.0, 0.3561], ["N", 0.6667, 0.1667, 0.3561], ["N", 0.8333, 0.5, 0.3561], ["N", 0.0, 0.8333, 0.3561], ["N", 1.0, 0.3333, 0.3561], ["H", 0.3333, 1.0, 0.3348], ["H", 0.1667, 0.1667, 0.3348], ["H", 0.3333, 0.5, 0.3348], ["H", 0.5, 0.8333, 0.3348], ["H", 0.6667, 0.6667, 0.3348], ["H", 0.6667, 0.1667, 0.3348], ["H", 0.8333, 0.5, 0.3348], ["H", 0.0, 0.8333, 0.3348], ["H", 1.0, 0.3333, 0.3348], ["Ga", 0.9916, 0.4954, 0.0001], ["Ga", 0.1719, 0.8301, 0.9972], ["Ga", 0.0101, 0.9971, 0.0006], ["Ga", 0.1577, 0.3284, 0.0039], ["Ga", 0.3278, 0.6604, 0.0016], ["Ga", 0.3212, 0.1575, 0.0037], ["Ga", 0.5001, 0.4936, 0.0013], ["Ga", 0.6696, 0.8398, 0.9976], ["Ga", 0.5096, 0.0031, 0.0008], ["Ga", 0.662, 0.3328, 0.0005], ["Ga", 0.8307, 0.6659, 0.9995], ["Ga", 0.8185, 0.1608, 0.9943], ["N", 0.1615, 0.6601, 0.0136], ["N", 0.3366, 0.9984, 0.0124], ["N", 0.164, 0.1662, 0.0163], ["N", 0.3336, 0.4957, 0.0139], ["N", 0.4976, 0.827, 0.0131], ["N", 0.4916, 0.326, 0.014], ["N", 0.6622, 0.6672, 0.0124], ["N", 0.8397, 0.0027, 0.0107], ["N", 0.6697, 0.1754, 0.015], ["N", 0.8267, 0.5004, 0.0136], ["N", 0.0025, 0.826, 0.0131], ["N", 0.991, 0.3287, 0.0134], ["Ga", 0.1651, 0.6655, 0.054], ["Ga", 0.3339, 0.9986, 0.0541], ["Ga", 0.1659, 0.1666, 0.056], ["Ga", 0.3339, 0.4999, 0.0546], ["Ga", 0.5003, 0.8322, 0.054], ["Ga", 0.4998, 0.3326, 0.0548], ["Ga", 0.6666, 0.6678, 0.0537], ["Ga", 0.8346, 0.002, 0.0527], ["Ga", 0.6688, 0.1688, 0.0545], ["Ga", 0.8326, 0.5003, 0.054], ["Ga", 0.0005, 0.8316, 0.0538], ["Ga", 0.9968, 0.3324, 0.0538], ["N", 0.0, 0.5, 0.0677], ["N", 0.1667, 0.8333, 0.0677], ["N", 0.0, 0.0, 0.0677], ["N", 0.1667, 0.3333, 0.0677], ["N", 0.3333, 0.6667, 0.0677], ["N", 0.3333, 0.1667, 0.0677], ["N", 0.5, 0.5, 0.0677], ["N", 0.6667, 0.8333, 0.0677], ["N", 0.5, 0.0, 0.0677], ["N", 0.6667, 0.3333, 0.0677], ["N", 0.8333, 0.6667, 0.0677], ["N", 0.8333, 0.1667, 0.0677], ["Ga", 0.0, 0.5, 0.1086], ["Ga", 0.1667, 0.8333, 0.1086], ["Ga", 0.0, 0.0, 0.1086], ["Ga", 0.1667, 0.3333, 0.1086], ["Ga", 0.3333, 0.6667, 0.1086], ["Ga", 0.3333, 0.1667, 0.1086], ["Ga", 0.5, 0.5, 0.1086], ["Ga", 0.6667, 0.8333, 0.1086], ["Ga", 0.5, 0.0, 0.1086], ["Ga", 0.6667, 0.3333, 0.1086], ["Ga", 0.8333, 0.6667, 0.1086], ["Ga", 0.8333, 0.1667, 0.1086], ["N", 0.1667, 0.6667, 0.122], ["N", 0.3333, 1.0, 0.122], ["N", 0.1667, 0.1667, 0.122], ["N", 0.3333, 0.5, 0.122], ["N", 0.5, 0.8333, 0.122], ["N", 0.5, 0.3333, 0.122], ["N", 0.6667, 0.6667, 0.122], ["N", 0.8333, 1.0, 0.122], ["N", 0.6667, 0.1667, 0.122], ["N", 0.8333, 0.5, 0.122], ["N", 0.0, 0.8333, 0.122], ["N", 1.0, 0.3333, 0.122], ["Ga", 0.1667, 0.6667, 0.1629], ["Ga", 0.3333, 1.0, 0.1629], ["Ga", 0.1667, 0.1667, 0.1629], ["Ga", 0.3333, 0.5, 0.1629], ["Ga", 0.5, 0.8333, 0.1629], ["Ga", 0.5, 0.3333, 0.1629], ["Ga", 0.6667, 0.6667, 0.1629], ["Ga", 0.8333, 1.0, 0.1629], ["Ga", 0.6667, 0.1667, 0.1629], ["Ga", 0.8333, 0.5, 0.1629], ["Ga", 0.0, 0.8333, 0.1629], ["Ga", 1.0, 0.3333, 0.1629], ["N", 0.0, 0.5, 0.1763], ["N", 0.1667, 0.8333, 0.1763], ["N", 0.0, 0.0, 0.1763], ["N", 0.1667, 0.3333, 0.1763], ["N", 0.3333, 0.6667, 0.1763], ["N", 0.3333, 0.1667, 0.1763], ["N", 0.5, 0.5, 0.1763], ["N", 0.6667, 0.8333, 0.1763], ["N", 0.5, 0.0, 0.1763], ["N", 0.6667, 0.3333, 0.1763], ["N", 0.8333, 0.6667, 0.1763], ["N", 0.8333, 0.1667, 0.1763], ["Ga", 0.0, 0.5, 0.2173], ["Ga", 0.1667, 0.8333, 0.2173], ["Ga", 0.0, 0.0, 0.2173], ["Ga", 0.1667, 0.3333, 0.2173], ["Ga", 0.3333, 0.6667, 0.2173], ["Ga", 0.3333, 0.1667, 0.2173], ["Ga", 0.5, 0.5, 0.2173], ["Ga", 0.6667, 0.8333, 0.2173], ["Ga", 0.5, 0.0, 0.2173], ["Ga", 0.6667, 0.3333, 0.2173], ["Ga", 0.8333, 0.6667, 0.2173], ["Ga", 0.8333, 0.1667, 0.2173], ["N", 0.1667, 0.6667, 0.2306], ["N", 0.3333, 1.0, 0.2306], ["N", 0.1667, 0.1667, 0.2306], ["N", 0.3333, 0.5, 0.2306], ["N", 0.5, 0.8333, 0.2306], ["N", 0.5, 0.3333, 0.2306], ["N", 0.6667, 0.6667, 0.2306], ["N", 0.8333, 1.0, 0.2306], ["N", 0.6667, 0.1667, 0.2306], ["N", 0.8333, 0.5, 0.2306], ["N", 0.0, 0.8333, 0.2306], ["N", 1.0, 0.3333, 0.2306], ["H", 0.3333, 1.0, 0.252], ["H", 0.1667, 0.1667, 0.252], ["H", 0.3333, 0.5, 0.252], ["H", 0.5, 0.8333, 0.252], ["H", 0.6667, 0.6667, 0.252], ["H", 0.6667, 0.1667, 0.252], ["H", 0.8333, 0.5, 0.252], ["H", 0.0, 0.8333, 0.252], ["H", 1.0, 0.3333, 0.252], ["O", 0.1892, 0.6572, 0.9178], ["O", 0.5518, 0.1784, 0.6677], ["O", 0.9586, 0.4928, 0.9626], ["O", 0.6322, 0.0266, 0.9727], ["Si", 0.4668, 0.7468, 0.7569], ["Al", 0.0912, 0.2756, 0.9343], ["Al", 0.325, 0.4037, 0.8836], ["Si", 0.0186, 0.8681, 0.643], ["O", 0.1776, 0.977, 0.8303], ["O", 0.2643, 0.3161, 0.6943], ["O", 0.0871, 0.4359, 0.7855], ["Si", 0.0379, 0.9779, 0.8363], ["Si", 0.8227, 0.9922, 0.6375], ["O", 0.8422, 0.3594, 0.7626], ["O", 0.6526, 0.6912, 0.9177], ["O", 0.9972, 0.5328, 0.6267], ["Si", 0.3828, 0.7961, 0.7035], ["Al", 0.1706, 0.7879, 0.7474], ["O", 0.0432, 0.0434, 0.8663], ["O", 0.7029, 0.3408, 0.8638], ["O", 0.1829, 0.327, 0.9661], ["O", 0.8589, 0.8511, 0.714], ["O", 0.2959, 0.8516, 0.7214], ["O", 0.8089, 0.6812, 0.9621], ["O", 0.4539, 0.8248, 0.9324], ["Si", 0.4348, 0.9553, 0.859], ["O", 0.6629, 0.8758, 0.6261], ["O", 0.2031, 0.9974, 0.9106], ["O", 0.3451, 0.1428, 0.7857], ["O", 0.3916, 0.9415, 0.8251], ["Al", 0.0913, 0.9927, 0.935], ["O", 0.4293, 0.697, 0.8219], ["O", 0.7455, 0.6341, 0.7488], ["O", 0.5486, 0.2359, 0.75], ["O", 0.1799, 0.6448, 0.8279], ["O", 0.5621, 0.6832, 0.7714], ["O", 0.2648, 0.6402, 0.6929], ["O", 0.3792, 0.1637, 0.6251], ["O", 0.5078, 0.526, 0.6211], ["Si", 0.5425, 0.3557, 0.9404], ["O", 0.4882, 0.9921, 0.6243], ["O", 0.7266, 0.9018, 0.8103], ["Al", 0.7147, 0.3005, 0.7397], ["O", 0.5124, 0.4245, 0.7744], ["O", 0.1483, 0.8941, 0.624], ["O", 0.8652, 0.1325, 0.78], ["O", 0.3186, 0.2459, 0.8806], ["Si", 0.3813, 0.5301, 0.6373], ["O", 0.8477, 0.2167, 0.8772], ["O", 0.982, 0.4897, 0.8723], ["O", 0.6181, 0.4523, 0.914], ["O", 0.8921, 0.2296, 0.9574], ["Si", 0.8641, 0.998, 0.7923], ["O", 0.4089, 0.0647, 0.8771], ["O", 0.4909, 0.5387, 0.8774], ["O", 0.8063, 0.3684, 0.9159], ["Al", 0.3412, 0.7842, 0.8032], ["O", 0.0929, 0.5678, 0.7343], ["O", 0.4977, 0.7919, 0.7246], ["O", 0.9152, 0.8153, 0.8365], ["O", 0.152, 0.3588, 0.7392], ["O", 0.7631, 0.6313, 0.8736], ["Si", 0.8772, 0.7942, 0.7447], ["O", 0.0365, 0.1129, 0.9219], ["O", 0.2691, 0.3996, 0.9186], ["O", 0.4284, 0.5606, 0.6687], ["Si", 0.125, 0.295, 0.7076], ["Al", 0.2843, 0.9906, 0.8039], ["Al", 0.7301, 0.3647, 0.8278], ["O", 0.7655, 0.4414, 0.6577], ["Al", 0.9366, 0.9913, 0.8941], ["O", 0.0126, 0.1279, 0.7073], ["O", 0.866, 0.1397, 0.624], ["O", 0.3156, 0.6141, 0.9625], ["Al", 0.4951, 0.8496, 0.6421], ["Si", 0.9213, 0.5611, 0.6526], ["O", 0.4869, 0.5355, 0.7269], ["Si", 0.1548, 0.4865, 0.7558], ["Si", 0.7924, 0.6607, 0.84], ["O", 0.3839, 0.6829, 0.6252], ["O", 0.4762, 0.4471, 0.9604], ["O", 0.4811, 0.861, 0.7785], ["O", 0.5977, 0.2882, 0.8053], ["O", 0.2514, 0.8168, 0.9643], ["O", 0.7142, 0.8601, 0.9572], ["O", 0.043, 0.9466, 0.6725], ["Si", 0.8256, 0.3498, 0.8824], ["Al", 0.4363, 0.452, 0.6949], ["O", 0.0349, 0.3841, 0.9199], ["O", 0.9185, 0.8634, 0.9223], ["Si", 0.2972, 0.7365, 0.9422], ["Al", 0.3152, 0.6509, 0.8502], ["Si", 0.1011, 0.5428, 0.6996], ["O", 0.9089, 0.7015, 0.6435], ["O", 0.0028, 0.0562, 0.8118], ["Al", 0.9121, 0.3017, 0.7874], ["O", 0.4215, 0.2099, 0.9276], ["Al", 0.5958, 0.7328, 0.8096], ["Al", 0.0025, 0.5296, 0.8335], ["O", 0.4675, 0.8747, 0.6756], ["O", 0.8853, 0.3563, 0.8211], ["Si", 0.5774, 0.5573, 0.754], ["O", 0.7428, 0.3226, 0.705], ["O", 0.5544, 0.399, 0.6881], ["O", 0.8749, 0.8989, 0.7677], ["O", 0.0193, 0.79, 0.7439], ["Si", 0.9049, 0.3666, 0.9408], ["O", 0.2343, 0.4957, 0.871], ["O", 0.2299, 0.4064, 0.6259], ["O", 0.6713, 0.068, 0.9145], ["Si", 0.7743, 0.7682, 0.9402], ["Si", 0.498, 0.2698, 0.7791], ["Si", 0.6515, 0.3374, 0.6808], ["O", 0.7718, 0.9471, 0.8848], ["Al", 0.1248, 0.5209, 0.8951], ["Si", 0.5119, 0.1527, 0.6355], ["O", 0.8531, 0.5582, 0.8289], ["Si", 0.63, 0.576, 0.8938], ["O", 0.1239, 0.012, 0.9703], ["O", 0.6353, 0.3308, 0.9628], ["O", 0.2292, 0.8318, 0.7825], ["Si", 0.9395, 0.9777, 0.6929], ["Si", 0.338, 0.1303, 0.8972], ["O", 0.0561, 0.3822, 0.6927], ["O", 0.6027, 0.0193, 0.8593], ["Al", 0.6195, 0.9486, 0.9406], ["O", 0.3076, 0.6198, 0.7619], ["O", 0.0132, 0.5955, 0.6811], ["O", 0.65, 0.2624, 0.6189], ["O", 0.3603, 0.7969, 0.8705], ["O", 0.8256, 0.9769, 0.6703], ["O", 0.6538, 0.625, 0.8232], ["Al", 0.334, 0.4706, 0.9509], ["O", 0.9329, 0.9387, 0.624], ["Si", 0.7181, 0.0574, 0.8833]]}, "definitions": "The barrier for holes is the channel's valence edge less the insulator's, and that for electrons is the insulator's conduction edge less the channel's. By our own rule, the glass's valence edge passes over one filled level for every 20 anions, which in oxides usually puts it 0.2 to 0.7 eV under the highest, and with nitrogen can put it further. Its conduction edge passes over up to as many empty levels that are spread over fewer than ten atoms.", "notes_on_the_results": {"known_limit": "Against 12 measured cases on GaN and SiC, ten of this method's conduction edges were within about 0.8 eV, as often high as low. MgO's was about 3 eV too low, and that of an oxide of Al and Ti 1.5 eV too high. So a change in the barrier for electrons between insulators was no better than predicting none. "}, "run_times": ["r²SCAN and HSE06 on the channel's crystal (4 atoms): 11 s on 16 vCPUs (Intel Xeon).", "melt, quench and vibrations of the glass with PET-MAD, 6 runs (112 atoms): 2,626 to 3,510 s each on 4 vCPUs (AMD EPYC).", "r²SCAN relaxation of the glass in the DFT code, 6 runs (112 atoms): 91 to 248 s each on 16 vCPUs (AMD EPYC, Intel Xeon).", "levels of the glass in the DFT code, once with HSE06 and twice with dielectric-dependent PBE0, 6 runs (112 atoms): 170 to 353 s each on 16 vCPUs (AMD EPYC, Intel Xeon).", "melt and quench of the insulator on the channel with PET-MAD, 10 runs (303 atoms): 1,277 to 1,824 s each on 16 vCPUs (AMD EPYC).", "r²SCAN relaxation of the stack in the DFT code, 10 runs (393 atoms): 343 to 1,706 s each on 16 vCPUs (AMD EPYC, Intel Xeon)."]}